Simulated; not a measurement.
{"formula": "InAs", "space_group": "F-43m", "property": "sound speeds, the Debye temperature, and rough estimates of the thermal conductivity", "method": {"name": "Christoffel's equation for sound, starting from the crystal as relaxed in LDA", "program": "dft", "run_in": "LDA", "by_quantity": ["Debye temperature, longitudinal speed of sound, transverse speed of sound: LDA, from the elastic constants"], "in_general": "The elastic constants, from strained cells in the ground state's own method, give the speeds and the Debye temperature. Cahill's model gives the conductivity of a glass, and Slack's formula a rough one for the crystal, with no scattering calculated and the anharmonicity guessed from Poisson's ratio. In our test on 51 measured crystals, with r²SCAN's elastic constants, Slack's was typically off by a factor of 2.6, either way. The ground state's own program gives the stresses. Our own scripts fit the elastic constants to them, and apply the published formulas."}, "structure": {"cell": {"a": 6.026}, "sites": [["In", "4a", 0, 0, 0], ["As", "4c", 0.25, 0.25, 0.25]], "relaxed_in": "LDA", "starting_structure": "a measured one from the Crystallography Open Database"}, "values": {"longitudinal_sound_speed_of_a_polycrystal_in_km/s": 4.12, "shear_sound_speed_of_a_polycrystal_in_km/s": 2.21, "Debye_mean_of_the_sound_speeds_in_km/s": 2.45, "highest_sound_speed_in_any_direction_in_km/s": 4.38, "lowest_sound_speed_in_any_direction_in_km/s": 1.78, "acoustic_impedance_of_a_polycrystal_in_MRayl": 23.7, "Debye_temperature_from_the_elastic_constants_in_K": 242, "least_lattice_thermal_conductivity_at_300_K_by_Cahill's_model_in_W/(m_K)": 0.5, "lattice_thermal_conductivity_at_300_K_by_Slack's_formula_in_W/(m_K)": null}, "notes_on_the_results": {"notes": ["Sound, from the elastic constants by the DFT code's LDA: in a polycrystal 4.12 km/s lengthwise and 2.21 in shear, from a bulk modulus of 60.0 GPa, a shear modulus of 28.2 GPa and a density of 5.76 g/cm³. Its acoustic impedance is 23.7 MRayl.", "The three waves' speeds in km/s are 3.82, 2.56 and 2.56 along a. Over all directions they range from 1.78 to 4.38.", "Debye temperature: 242 K, from a mean speed of 2.45 km/s, which is over the single crystal's directions and weights the slowest waves most.", "Cahill's model gives 0.50 W/(m K) at 300 K for the conductivity that its lattice would have as a glass, which is roughly the least that it could have.", "In LDA it is a metal, whose electrons carry and scatter heat, so Slack's estimate is left out."]}, "run_times": {"this_calculation": ["LDA relaxation in a fixed cell for the elastic constants, 2 runs (2 atoms, 19×19×19 k-mesh, 3 steps): 16 to 48 s each on 16 vCPUs (Intel Xeon)."]}}